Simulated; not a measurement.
{"formula": "RbAuUSe3", "space_group": "Cmcm", "property": "core-level shift in X-ray photoemission", "of": {"line": "U 4f", "reference": "uranium, in space group 63"}, "method": {"name": "r²SCAN without spin–orbit coupling, with a core electron lifted to the Fermi level on one atom in a supercell of 36 atoms, and the valence electrons relaxed (ΔSCF). Our own script subtracts the reference crystal's result", "program": "VASP 6.6.1", "known_error": "Our only tests on magnets were ten lines of Fe, Co, Ni, NiO, Co₃Sn₂S₂, CuBi₂O₄ and VN (to which r²SCAN gives moments), of which divalent Cu's lay 1.5 eV below the measured one, and the others from 0.7 below to 0.4 above, while in ionic oxides without moments most lines were about 1 eV too high."}, "notes": ["The f states of U are treated as ordinary bands, without spin–orbit coupling or a correction for their correlation. If they lie at the Fermi level, both the hole's screening and the energy, which is counted from there, are less sure than usual.", "A positive shift is a higher binding energy than the reference's. The initial-state part is from the level's depth in the ground state, and the screening part is positive where the hole is screened less well than in the reference. Satellites, vibrations and surfaces are left out.", "The level's depth is from the crystal's own cell, and the screening part from two runs of the supercell with the same settings, with the hole and without. There the hole's atom is a species of its own, and the others may have softer PAW files.", "The reference was calculated at its measured structure.", "The remaining notes are on the crystal's structure and ground state.", "A partly filled 5f shell has several states in r²SCAN, and a calculation can end in one that is up to 0.1 eV per atom above the lowest, with another gap and another ranking of the magnetic orders.", "The ground state's moments on uranium are the spins alone, without the orbital moments that spin–orbit coupling brings. The real moments on uranium, and their order, may be quite different, or they may vanish.", "r²SCAN puts the filled 5f levels of uranium too high and the empty ones too low, so the real gap may be much wider than r²SCAN's.", "The ground state leaves out spin–orbit coupling, which may narrow its gap.", "r²SCAN+rVV10 can choose the wrong magnetic order, or give one to a crystal that really has none."], "caution": "Some of these results are doubtful; see the notes after them.", "values": {"binding_energy_from_the_fermi_level_eV": 375.42, "binding_energy_shift_eV": -1.98, "initial_state_part_eV": -0.96, "screening_part_eV": -1.03, "counted_from": "the Fermi level", "reference_counted_from": "the Fermi level"}, "structure": {"cell": {"a": 4.171, "b": 15.013, "c": 10.738}, "sites": [["Rb", "4c", 0, 0.2517, 0.25], ["Au", "4c", 0, 0.5442, 0.25], ["U", "4a", 0, 0, 0], ["Se", "4c", 0, 0.9336, 0.25], ["Se", "8f", 0, 0.3707, 0.5438]], "relaxed_in": "r²SCAN+rVV10", "starting_structure": "a calculated one from the Materials Project"}, "ground_state": {"method": "r²SCAN+rVV10", "program": "our DFT code", "energy_above_hull_meV_per_atom": 0, "magnetic_order": "ferromagnetic", "kind_of_order_is_decided_in_this_method": false}, "notes_on_the_results": {"notes": ["The spins were started in the crystal's ferromagnetic order. The reference, uranium, is calculated with no moments allowed, so any shift includes what the moments themselves do. The calculated moment on U, if it is real, would split the line into a multiplet. That is left out, since the level is averaged over both spins, so a spectrum's tallest peak may lie elsewhere. The hole changes its atom's valence moment from 2.0 to 3.7 μB. A real line then has satellites, and this is the energy of its best screened part.", "Its ground state has a gap, but any that it has in VASP's r²SCAN is too narrow to be told from none on this mesh, so it is treated as a metal.", "The remaining notes are on the crystal's structure and ground state.", "The magnetic order is undecided, since the lowest states are too close to rank with confidence.", "The magnetic order is in doubt, since the runs that ranked the orders may have filled the orbitals differently."]}, "run_times": {"this_property": ["VASP, r²SCAN ground state with its core levels, 2 runs: 77 s (2 atoms, 5,040 k-points) and 7.3 min (12 atoms, 120 k-points, spin-polarised) on 16 vCPUs.", "VASP, r²SCAN ΔSCF core-level binding energy from a ground state and a core-hole run, 2 runs: 48 min (32 atoms, 32 k-points) and 4.6 h (36 atoms, 36 k-points, spin-polarised) on 16 vCPUs.", "Together these used 89 vCPU-hours.", "Its runs, timed or not, include those on its reference."]}}